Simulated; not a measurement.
{"formula": "KTlPdBr6", "space_group": "C2", "property": "refractive index and optical absorption", "method": {"name": "r²SCAN+rVV10 by independent particles, moved to HSE06's gap, without excitons, local fields, phonons or spin–orbit coupling", "program": "dft", "known_error": "In our tests on 54 crystals with direct gaps over 1.2 eV, it missed the refractive index measured below the gap by 3% on average, while Abbe numbers were about a quarter too high, and absorption near the edge was often only half the measured."}, "notes": ["If p, d or f levels of Tl form a band edge, spin–orbit coupling mixes them, which can brighten a weak or forbidden transition, though not one that parity forbids, and can shrink the spread between polarisations.", "The onsets share the error of HSE06's gap. In our tests on nine compounds of Pd, Pt or Ir without moments, none an oxide, fluoride or chloride, HSE06 missed the measured gap by 0.3 eV on average, either way.", "In our tests on five halides of Tl or Pb, HSE06's gap with the coupling was 0.4 to 1.0 eV narrower than the measured one.", "The remaining notes are on the crystal's structure and ground state.", "In our tests on compounds of Rh, Ir, Pd, Pt or Au with oxygen or a halogen, the gap in r²SCAN+rVV10 was typically 30 to 50% narrower than HSE06's, which may itself be too wide."], "structure": {"cell": {"a": 7.624, "b": 11.047, "c": 7.083, "beta": 100.1}, "sites": [["K", "2a", 0, 0, 0], ["Tl", "2b", 0, 0.645, 0.5], ["Pd", "2b", 0, 0.2812, 0.5], ["Br", "4c", 0.134, 0.4379, 0.7197], ["Br", "4c", 0.1797, 0.7716, 0.7838], ["Br", "4c", 0.1881, 0.1259, 0.6817]], "relaxed_in": "r²SCAN+rVV10", "starting_structure": "a calculated one from the Alexandria database"}, "values": {"refractive_index_at_long_wavelengths": 2.09, "electronic_permittivity": 4.36, "refractive_index_at_589_nm": 2.29, "refractive_index_at_589_nm_by_polarisation": {"at 40° from c": 2.05, "at 50° from a": 2.35, "along b": 2.44}, "birefringence_at_long_wavelengths": 0.296, "birefringence_at_589_nm": 0.394, "abbe_number": null, "onset_of_direct_absorption_at_1_per_μm_eV": 2.31, "onset_above_band_gap_eV": 0.25, "onset_of_direct_absorption_at_10_per_μm_eV": 2.9, "direct_absorption_at_589_nm_per_μm": 0, "efficiency_of_an_ideal_solar_cell_0.5_μm_thick_by_direct_absorption_percent": 14.7}, "ground_state": {"method": "r²SCAN+rVV10", "program": "dft", "energy_above_hull_meV_per_atom": 83, "magnetic_order": "none"}, "notes_on_the_results": {"notes": ["Every transition is moved up by 0.94 eV, which makes the least direct gap 2.14 eV, as in HSE06. The band gap in HSE06 is 2.06 eV, and without phonons nothing is absorbed between the two.", "The transition across r²SCAN+rVV10's least direct gap, at Γ, is forbidden or nearly so: its Kane energy 2|p|²/m is under 0.01 eV. The first transition at that point whose mean Kane energy is 1 eV or more lies 2.07 eV higher.", "Some polarisation reaches 1 per μm at 2.27 eV, and at 2.53 eV all of them do, a spread of 0.26 eV. The first polarisation lies along b and the last at 29° from c, 90° apart.", "Up to 9 eV, the mean ε₂, smoothed by 0.1 eV, has peaks of 4.0 at 3.8 eV, 4.6 at 4.6 eV, 3.2 at 5.5 eV and 1.7 at 6.9 eV.", "The mean index rises by 0.2408 from 656 to 486 nm, for an Abbe number of 5.4, which doesn't count, since the crystal absorbs at or near those wavelengths.", "Sunlight (AM1.5G) offers 13.4 mA/cm² above the band gap of 2.06 eV, of which a film 500 nm thick on a mirror, with no reflection at its front, absorbs 9.1 by direct transitions. With only the radiative loss of a perfect absorber with that gap, a film's efficiency would be 14.7%."]}, "run_times": {"this_property": ["HSE06 single point with band energies (9 atoms, 63 k-points, bands at 6 k-points): 54 s on 16 vCPUs (Intel Xeon).", "r²SCAN+rVV10 single point with independent-particle optics (9 atoms, 60 k-points, 30-point k-mesh for the optics, 98 bands, k·p interpolation between the k-points): 2.6 min on 4 vCPUs (Intel Xeon).", "r²SCAN+rVV10 single point with independent-particle optics (9 atoms, 60 k-points, 1 k-point for the optics, 21 empty bands): 1.9 min on 4 vCPUs (Intel Xeon).", "Together these used 32 vCPU-minutes."]}}